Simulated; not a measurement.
{"formula": "C10H12CdN4O4", "space_group": "P-1", "property": "surface energy and band edges", "of": {"face": "(1 0 1)", "terminations": ["OH (out of C2O2N2H4), with C (out of CH) at 0.99 Å, C at 1.09 Å and H at 1.61 Å beneath it as cut", "H, with H (out of CH) at 0.43 Å, CN at 0.52 Å, C at 1.04 Å, C2ON2H3 (out of C2O2N2H4) at 1.37 Å and C at 1.71 Å beneath it as cut"]}, "method": {"name": "r²SCAN+rVV10 on a slab, with HSE06 for the band edges that are marked so", "program": "dft", "known_error": "In our tests on ten faces, ionisation energies were on average 0.4 eV off in HSE06 and 0.8 in r²SCAN, and up to 1.1 and 1.7 too low (MgO), and seven faces' affinities 0.3 and 0.4 eV off on average, and up to 0.9 and 1.2; the surface energy is untested."}, "notes": ["The band edges are the crystal's own, and leave out the face's states in the gap, which either side may hold.", "Layers, chains or molecules can stay where the learned potential left them, with forces under the limit, so the outer atoms' moves are unsure.", "The cut isn't flat, but goes round some atoms.", "The cut breaks 2.7 Cd–O (2.34 Å) and 1.3 Cd–N (2.31 Å) bonds per nm², besides 1.3 H···O (1.66 Å) hydrogen bonds, for the two new faces together.", "The slab's two sides differ, so its energy and stress are their means, and any pair of numbers is in the order of the terminations.", "The slab is bare and stoichiometric. A learned potential (PET-OMat) chose its cut and starting positions, from which r²SCAN+rVV10 relaxed it, with its middle held. A reconstruction may have been missed.", "The remaining notes are on the crystal's structure and ground state.", "The gap in r²SCAN+rVV10 is typically 20 to 30% too narrow, by our tests."], "caution": "Some of these results are doubtful; see the notes after them.", "structure": {"cell": {"a": 5.011, "b": 6.731, "c": 10.36, "alpha": 74.21, "beta": 84.81, "gamma": 68.72}, "sites": [["Cd", "1a", 0, 0, 0], ["C", "2i", 0.0427, 0.0159, 0.4304], ["C", "2i", 0.0324, 0.0615, 0.669], ["C", "2i", 0.2157, 0.133, 0.3636], ["C", "2i", 0.3647, 0.319, 0.9058], ["C", "2i", 0.456, 0.4723, 0.7907], ["O", "2i", 0.133, 0.2934, 0.8931], ["O", "2i", 0.4786, 0.7725, 0.9891], ["N", "2i", 0.0842, 0.0047, 0.2141], ["N", "2i", 0.2334, 0.1225, 0.2355], ["H", "2i", 0.1632, 0.1607, 0.6626], ["H", "2i", 0.3289, 0.6403, 0.7959], ["H", "2i", 0.3246, 0.2211, 0.3983], ["H", "2i", 0.3483, 0.1813, 0.1542], ["H", "2i", 0.3183, 0.5534, 0.2013], ["H", "2i", 0.5922, 0.5469, 0.3049]], "relaxed_in": "r²SCAN+rVV10", "starting_structure": "a measured one from the Crystallography Open Database", "slab": {"atoms": 155, "thickness_A": 21.1, "surface_cell": {"a": 6.73, "b": 11.09, "gamma": 84.8}}}, "values": {"mean_surface_energy_J_per_m2": 0.25, "ionisation_energy_eV": [6.46, 6.71], "electron_affinity_eV": [2.35, 2.59], "ionisation_energy_hse06_eV": [6.89, 7.13], "electron_affinity_hse06_eV": [1.95, 2.2], "filled_surface_states_above_valence_top_eV": 0.51, "mean_tensile_surface_stress_averaged_over_directions_N_per_m": 0.0, "outer_atoms_move_out_from_slab_middle_A": [{"O": -0.97, "H": 0.75}, {"H": 1.01}]}, "ground_state": {"method": "r²SCAN+rVV10", "program": "dft", "energy_above_hull_meV_per_atom": 179, "magnetic_order": "none"}, "notes_on_the_results": {"notes": ["Relaxing moves H atoms by up to 3.0 Å, so the values are of a face that has rearranged, and may no longer end as it was cut.", "Relaxed in a learned potential, the crystal itself gains a little by distorting, which may have lowered this surface energy by up to 0.02 J/m².", "The remaining notes are on the crystal's structure and ground state.", "Its volume ends 7% smaller and its cell's b ends 7% shorter than in the measured structure from which it began. The calculation leaves out thermal and zero-point expansion."]}, "run_times": {"this_property": ["The learned potential PET-OMat, first guess at the structure, which DFT may not use (31 atoms): 24 s on 4 vCPUs (AMD EPYC).", "The learned potential PET-OMat, screening and relaxations of candidate slabs, 4 runs: from 6.8 min (at most 128 atoms, 1 face) to 22 min (at most 128 atoms, 13 faces) on 16 vCPUs, summing to 43 min.", "r²SCAN+rVV10 relaxation in a fixed cell, 6 runs (cell with vacuum): from 35 s (93 atoms, 8 k-points, 6 steps) to 5.7 min (155 atoms, 8 k-points, 26 steps) on 16 vCPUs, summing to 15 min.", "r²SCAN+rVV10 single point, 14 runs: from 6 s (31 atoms, 36 k-points) to 52 s (155 atoms, 6 k-points, cell with vacuum) on 16 vCPUs (AMD EPYC), summing to 5.8 min.", "r²SCAN+rVV10 single point with band energies, 4 runs: from 6 s (31 atoms, 24 k-points, bands at 1 k-point) to 2.7 min (155 atoms, 8 k-points, bands at 22 k-points, cell with vacuum) on 16 vCPUs, summing to 5.6 min.", "HSE06 single point with band energies (31 atoms, 24 k-points, bands at 1 k-point): 20 s on 16 vCPUs (AMD EPYC).", "HSE06 single point, 3 runs (cell with vacuum): from 56 s (62 atoms, 6 k-points) to 63 s (93 atoms, 3 k-points) on 16 vCPUs (AMD EPYC), summing to 3.0 min.", "Together these used 20 vCPU-hours.", "These runs were for 3 cuts of its faces together."]}}